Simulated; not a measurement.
{"formula": "K3LiP2O7", "space_group": "C222_1", "property": "Raman spectrum", "method": {"name": "harmonic modes at Γ, from force constants, Born charges and Raman tensors by perturbation theory in r²SCAN, with Placzek's formula for a powder's areas at 532 nm and 300 K, off resonance", "program": "The DFT code, with our own scripts for the modes, their symmetries and their areas", "known_error": "In our tests on 40 insulators, half of 110 measured Raman lines were met within 1.4%, and nine in ten within 7%; the line of largest area was the one that is measured strongest in 8 of 10 crystals (whose spectra we took from memory), and no efficiency was set against a measured one."}, "notes": ["Strongest means of largest area. Widths aren't calculated, and a narrow line may stand taller.", "Only a few kinds of bond are examined in naming a mode's motion, so it may also stretch others.", "Stability away from Γ wasn't calculated.", "The remaining notes are on the crystal's structure and ground state.", "The gap in r²SCAN is typically 20 to 30% too narrow, by our tests."], "structure": {"cell": {"a": 6.051, "b": 9.304, "c": 13.319}, "sites": [["K", "4a", 0.1345, 0, 0], ["K", "8c", 0.1201, 0.3437, 0.1234], ["Li", "4b", 0, 0.9892, 0.25], ["P", "8c", 0.134, 0.3078, 0.8447], ["O", "4b", 0, 0.6223, 0.25], ["O", "8c", 0.0192, 0.3235, 0.5659], ["O", "8c", 0.1577, 0.1001, 0.3523], ["O", "8c", 0.1865, 0.1521, 0.8187]], "relaxed_in": "r²SCAN", "starting_structure": "a calculated one from the Materials Project"}, "values": {"lines_allowed_by_symmetry": 75, "strongest_line_cm-1": 1011, "strongest_line_percent_of_area": 38, "strongest_line_efficiency_1e-9_per_cm_per_sr": 34, "total_efficiency_1e-9_per_cm_per_sr": 91, "lines": [{"frequency_cm-1": 37, "symmetry": "B3", "area_percent_of_strongest": null, "kinetic_energy_and_motion": "O 74%, K 24%; bends P₂O₇ groups"}, {"frequency_cm-1": 52, "symmetry": "B1", "area_percent_of_strongest": "<1", "kinetic_energy_and_motion": "O 50%, K 24%, P 23%; shifts P₂O₇ groups"}, {"frequency_cm-1": 63, "symmetry": "A", "area_percent_of_strongest": 2, "kinetic_energy_and_motion": "O 43%, K 30%, P 24%; shifts P₂O₇ groups"}, {"frequency_cm-1": 72, "symmetry": "B1", "area_percent_of_strongest": 2, "kinetic_energy_and_motion": "K 81%"}, {"frequency_cm-1": 85, "symmetry": "B1", "area_percent_of_strongest": "<1", "kinetic_energy_and_motion": "O 64%, K 33%; bends P₂O₇ groups"}, {"frequency_cm-1": 93, "symmetry": "A", "area_percent_of_strongest": "<1", "kinetic_energy_and_motion": "K 79%, O 15%"}, {"frequency_cm-1": 96, "symmetry": "B1", "area_percent_of_strongest": "<1", "kinetic_energy_and_motion": "O 81%; turns P₂O₇ groups"}, {"frequency_cm-1": 100, "symmetry": "B2", "area_percent_of_strongest": 2, "kinetic_energy_and_motion": "O 51%, K 41%"}, {"frequency_cm-1": 102, "symmetry": "B3", "area_percent_of_strongest": "<1", "kinetic_energy_and_motion": "K 56%, O 36%"}, {"frequency_cm-1": 111, "symmetry": "B3", "area_percent_of_strongest": "<1", "kinetic_energy_and_motion": "O 56%, P 26%, K 16%"}, {"frequency_cm-1": 117, "symmetry": "B2", "area_percent_of_strongest": "<1", "kinetic_energy_and_motion": "K 73%, O 19%"}, {"frequency_cm-1": 122, "symmetry": "A", "area_percent_of_strongest": "<1", "kinetic_energy_and_motion": "O 48%, K 48%"}, {"frequency_cm-1": 125, "symmetry": "B2", "area_percent_of_strongest": "<1", "kinetic_energy_and_motion": "K 68%, O 29%"}, {"frequency_cm-1": 125, "symmetry": "B1", "area_percent_of_strongest": "<1", "kinetic_energy_and_motion": "K 93%"}, {"frequency_cm-1": 126, "symmetry": "B3", "area_percent_of_strongest": "<1", "kinetic_energy_and_motion": "K 86%"}, {"frequency_cm-1": 132, "symmetry": "B2", "area_percent_of_strongest": "<1", "kinetic_energy_and_motion": "K 86%"}, {"frequency_cm-1": 134, "symmetry": "A", "area_percent_of_strongest": 2, "kinetic_energy_and_motion": "K 70%, O 26%"}, {"frequency_cm-1": 136, "symmetry": "B3", "area_percent_of_strongest": "<1", "kinetic_energy_and_motion": "K 61%, O 36%"}, {"frequency_cm-1": 142, "symmetry": "B3", "area_percent_of_strongest": "<1", "kinetic_energy_and_motion": "O 59%, K 24%, P 16%"}, {"frequency_cm-1": 144, "symmetry": "B1", "area_percent_of_strongest": "<1", "kinetic_energy_and_motion": "K 76%, O 23%"}, {"frequency_cm-1": 145, "symmetry": "A", "area_percent_of_strongest": 1, "kinetic_energy_and_motion": "K 76%, O 22%"}, {"frequency_cm-1": 154, "symmetry": "A", "area_percent_of_strongest": 1, "kinetic_energy_and_motion": "K 47%, O 39%"}, {"frequency_cm-1": 156, "symmetry": "B2", "area_percent_of_strongest": "<1", "kinetic_energy_and_motion": "K 74%, O 22%"}, {"frequency_cm-1": 165, "symmetry": "B1", "area_percent_of_strongest": "<1", "kinetic_energy_and_motion": "K 48%, O 41%"}, {"frequency_cm-1": 165, "symmetry": "B2", "area_percent_of_strongest": "<1", "kinetic_energy_and_motion": "K 66%, O 26%"}, {"frequency_cm-1": 170, "symmetry": "B1", "area_percent_of_strongest": 1, "kinetic_energy_and_motion": "O 44%, K 41%"}, {"frequency_cm-1": 175, "symmetry": "B3", "area_percent_of_strongest": "<1", "kinetic_energy_and_motion": "O 54%, K 29%; turns P₂O₇ groups"}, {"frequency_cm-1": 184, "symmetry": "B1", "area_percent_of_strongest": "<1", "kinetic_energy_and_motion": "K 54%, O 36%"}, {"frequency_cm-1": 188, "symmetry": "B2", "area_percent_of_strongest": "<1", "kinetic_energy_and_motion": "O 51%, K 39%"}, {"frequency_cm-1": 191, "symmetry": "B3", "area_percent_of_strongest": "<1", "kinetic_energy_and_motion": "K 64%, O 29%"}, {"frequency_cm-1": 192, "symmetry": "A", "area_percent_of_strongest": "<1", "kinetic_energy_and_motion": "O 47%, K 45%"}, {"frequency_cm-1": 233, "symmetry": "A", "area_percent_of_strongest": "<1", "kinetic_energy_and_motion": "O 85%; bends P₂O₇ groups"}, {"frequency_cm-1": 239, "symmetry": "B2", "area_percent_of_strongest": "<1", "kinetic_energy_and_motion": "O 81%; bends P₂O₇ groups"}, {"frequency_cm-1": 321, "symmetry": "B3", "area_percent_of_strongest": 7, "kinetic_energy_and_motion": "O 87%; bends P₂O₇ groups"}, {"frequency_cm-1": 324, "symmetry": "B1", "area_percent_of_strongest": 2, "kinetic_energy_and_motion": "O 87%; bends P₂O₇ groups"}, {"frequency_cm-1": 339, "symmetry": "A", "area_percent_of_strongest": 24, "kinetic_energy_and_motion": "O 85%; bends P₂O₇ groups"}, {"frequency_cm-1": 347, "symmetry": "B2", "area_percent_of_strongest": 6, "kinetic_energy_and_motion": "O 80%, P 17%; bends P₂O₇ groups"}, {"frequency_cm-1": 350, "symmetry": "A", "area_percent_of_strongest": 11, "kinetic_energy_and_motion": "O 91%; bends P₂O₇ groups"}, {"frequency_cm-1": 354, "symmetry": "B2", "area_percent_of_strongest": "<1", "kinetic_energy_and_motion": "O 92%; bends P₂O₇ groups"}, {"frequency_cm-1": 366, "symmetry": "B1", "area_percent_of_strongest": "<1", "kinetic_energy_and_motion": "Li 60%, O 36%"}, {"frequency_cm-1": 366, "symmetry": "B3", "area_percent_of_strongest": "<1", "kinetic_energy_and_motion": "Li 58%, O 38%"}, {"frequency_cm-1": 417, "symmetry": "B2", "area_percent_of_strongest": "<1", "kinetic_energy_and_motion": "Li 59%, O 39%"}, {"frequency_cm-1": 419, "symmetry": "A", "area_percent_of_strongest": 1, "kinetic_energy_and_motion": "Li 60%, O 38%"}, {"frequency_cm-1": 424, "symmetry": "B3", "area_percent_of_strongest": 1, "kinetic_energy_and_motion": "O 75%, Li 20%; bends P₂O₇ groups"}, {"frequency_cm-1": 426, "symmetry": "B1", "area_percent_of_strongest": 2, "kinetic_energy_and_motion": "O 79%, Li 17%; bends P₂O₇ groups"}, {"frequency_cm-1": 435, "symmetry": "B3", "area_percent_of_strongest": "<1", "kinetic_energy_and_motion": "Li 72%, O 19%"}, {"frequency_cm-1": 436, "symmetry": "B1", "area_percent_of_strongest": "<1", "kinetic_energy_and_motion": "Li 75%, O 16%"}, {"frequency_cm-1": 476, "symmetry": "B2", "area_percent_of_strongest": 1, "kinetic_energy_and_motion": "O 66%, Li 29%; bends P₂O₇ groups"}, {"frequency_cm-1": 477, "symmetry": "A", "area_percent_of_strongest": 5, "kinetic_energy_and_motion": "O 68%, Li 27%; bends P₂O₇ groups"}, {"frequency_cm-1": 518, "symmetry": "B1", "area_percent_of_strongest": 3, "kinetic_energy_and_motion": "O 66%, P 21%; bends P₂O₇ groups"}, {"frequency_cm-1": 522, "symmetry": "B3", "area_percent_of_strongest": 2, "kinetic_energy_and_motion": "O 66%, P 22%; bends P₂O₇ groups"}, {"frequency_cm-1": 526, "symmetry": "B2", "area_percent_of_strongest": 3, "kinetic_energy_and_motion": "O 79%, P 21%; bends P₂O₇ groups"}, {"frequency_cm-1": 527, "symmetry": "A", "area_percent_of_strongest": 6, "kinetic_energy_and_motion": "O 78%, P 22%; bends P₂O₇ groups"}, {"frequency_cm-1": 546, "symmetry": "B1", "area_percent_of_strongest": 2, "kinetic_energy_and_motion": "O 76%, P 23%; bends P₂O₇ groups"}, {"frequency_cm-1": 549, "symmetry": "B3", "area_percent_of_strongest": "<1", "kinetic_energy_and_motion": "O 78%, P 21%; bends P₂O₇ groups"}, {"frequency_cm-1": 561, "symmetry": "B1", "area_percent_of_strongest": "<1", "kinetic_energy_and_motion": "O 53%, P 33%; bends P₂O₇ groups"}, {"frequency_cm-1": 598, "symmetry": "A", "area_percent_of_strongest": 3, "kinetic_energy_and_motion": "O 77%, P 19%; bends P₂O₇ groups"}, {"frequency_cm-1": 599, "symmetry": "B2", "area_percent_of_strongest": "<1", "kinetic_energy_and_motion": "O 77%, P 18%; bends P₂O₇ groups"}, {"frequency_cm-1": 602, "symmetry": "B3", "area_percent_of_strongest": "<1", "kinetic_energy_and_motion": "O 62%, P 22%, Li 16%; bends P₂O₇ groups"}, {"frequency_cm-1": 709, "symmetry": "A", "area_percent_of_strongest": 40, "kinetic_energy_and_motion": "P 52%, O 48%; stretches P–O symmetrically"}, {"frequency_cm-1": 711, "symmetry": "B2", "area_percent_of_strongest": "<1", "kinetic_energy_and_motion": "P 52%, O 48%; stretches P–O symmetrically"}, {"frequency_cm-1": 885, "symmetry": "B1", "area_percent_of_strongest": "<1", "kinetic_energy_and_motion": "O 80%, P 20%; stretches P–O antisymmetrically"}, {"frequency_cm-1": 937, "symmetry": "B3", "area_percent_of_strongest": 1, "kinetic_energy_and_motion": "O 74%, P 25%; stretches P–O"}, {"frequency_cm-1": 978, "symmetry": "B1", "area_percent_of_strongest": "<1", "kinetic_energy_and_motion": "O 99%; stretches P–O"}, {"frequency_cm-1": 978, "symmetry": "B3", "area_percent_of_strongest": "<1", "kinetic_energy_and_motion": "O 99%; stretches P–O"}, {"frequency_cm-1": 1011, "symmetry": "A", "area_percent_of_strongest": 100, "kinetic_energy_and_motion": "O 82%, P 18%; stretches P–O symmetrically"}, {"frequency_cm-1": 1012, "symmetry": "B2", "area_percent_of_strongest": 1, "kinetic_energy_and_motion": "O 82%, P 18%; stretches P–O symmetrically"}, {"frequency_cm-1": 1091, "symmetry": "B1", "area_percent_of_strongest": 3, "kinetic_energy_and_motion": "O 56%, P 44%; stretches P–O antisymmetrically"}, {"frequency_cm-1": 1092, "symmetry": "B3", "area_percent_of_strongest": 1, "kinetic_energy_and_motion": "O 56%, P 44%; stretches P–O antisymmetrically"}, {"frequency_cm-1": 1097, "symmetry": "B2", "area_percent_of_strongest": "<1", "kinetic_energy_and_motion": "O 54%, P 46%; stretches P–O antisymmetrically"}, {"frequency_cm-1": 1097, "symmetry": "A", "area_percent_of_strongest": 2, "kinetic_energy_and_motion": "O 54%, P 46%; stretches P–O antisymmetrically"}, {"frequency_cm-1": 1119, "symmetry": "B1", "area_percent_of_strongest": "<1", "kinetic_energy_and_motion": "O 56%, P 44%; stretches P–O antisymmetrically"}, {"frequency_cm-1": 1135, "symmetry": "A", "area_percent_of_strongest": 8, "kinetic_energy_and_motion": "O 55%, P 45%; stretches P–O antisymmetrically"}, {"frequency_cm-1": 1144, "symmetry": "B3", "area_percent_of_strongest": 1, "kinetic_energy_and_motion": "O 55%, P 45%; stretches P–O antisymmetrically"}, {"frequency_cm-1": 1150, "symmetry": "B2", "area_percent_of_strongest": 3, "kinetic_energy_and_motion": "O 56%, P 44%; stretches P–O antisymmetrically"}], "optical_modes_by_where_symmetry_allows_them": {"Raman": "18A", "Raman and infrared": "20B1 + 18B2 + 19B3"}, "mean_electronic_permittivity": 2.33}, "ground_state": {"method": "r²SCAN", "program": "dft", "energy_above_hull_meV_per_atom": 0, "magnetic_order": "none"}, "notes_on_the_results": {"notes": ["Its lines under 50 cm⁻¹ aren't counted among the strongest, in the shares or in the efficiencies. They lie close to the laser's own line, and their areas go nearly as the inverse square of an unsure frequency. As calculated, and in percent of the strongest line above 50 cm⁻¹, the area is 6 at 37 cm⁻¹.", "In the vibration at 1011 cm⁻¹, with the largest move of an atom taken as 0.1 Å, the first-order changes of length include −0.06 to +0.12 Å for P–O (1.52 to 1.63 Å long, and changing most at 1.53), −0.06 Å for Li–O (1.96 Å long) and −0.08 to +0.01 Å for K–O (2.67 to 3.18 Å long, and changing most at 2.80).", "For the three strongest lines above 50 cm⁻¹, the sites with at least 15% of the kinetic energy are: O3 (31%), O4 (29%), O2 (22%) and P (18%) in the A line at 1011 cm⁻¹; P (52%) and O1 (18%) in the A line at 709 cm⁻¹; O2 (49%) and O3 (31%) in the A line at 339 cm⁻¹. An element's sites are numbered in the structure's order.", "Polar modes are given at their transverse frequencies, with only the Raman area that is scattered within about 15 cm⁻¹ of those. Their longitudinal and oblique waves scatter at other frequencies, up to 1181 cm⁻¹, and are left out of the lines, the total and the shares."]}, "run_times": {"this_property": ["r²SCAN DFPT Γ-point phonons, permittivity and Born charges with their ground state (26 atoms, 24 k-points, further k-points of its own for the field's response): 2.3 min on 16 vCPUs (Intel Xeon).", "r²SCAN DFPT Raman tensors and χ⁽²⁾ with their ground state (26 atoms, 18 k-points, 32-point k-mesh for the density and further k-points of its own for the field's response): 68 s on 16 vCPUs (Intel Xeon).", "Together these used 55 vCPU-minutes."]}}